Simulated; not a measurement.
{"formula": "C4H3N3O4Zn", "space_group": "Pca2_1", "property": "one free layer's structure and bands, and the energy to peel it off the crystal", "method": {"name": "r²SCAN+rVV10, with HSE06 for the gap that is marked so", "program": "dft", "known_error": "In our tests its exfoliation energies lay within the wide scatter of measurements for three crystals and 35% under the one measurement for a fourth, the gaps of 11 monolayers were on average a fifth narrower than tunnelling spectra give on a substrate (which itself narrows them), and the ionisation energies of three dichalcogenides were within 0.15 eV of the usual values on a substrate, so that with the narrow gaps their affinities came out 0.4 to 0.6 eV too large, while wide-gap BN's ionisation energy was 1.5 eV too small. Those tests were all without HSE06."}, "notes": ["Energies are for each Å² that the layer has in the crystal.", "Here k is in the reciprocal vectors of the layer's cell.", "The layer's values leave out spin–orbit coupling.", "The shortest contact between the crystal's layers is O–H.", "The layer was relaxed with about 14 Å of vacuum between its images, keeping its symmetry, and wasn't tested for distortions or unstable vibrations. Its cell is converged to about 0.3% by its stress, with any steps made between relaxations in fixed cells.", "The space group and the ground state are the bulk crystal's, as are the sizes of the errors in the later notes, though their warnings about the method hold for the layer too.", "The remaining notes are on the crystal's structure and ground state.", "The gap in r²SCAN+rVV10 is typically 20 to 30% too narrow, by our tests."], "caution": "Some of these results are doubtful; see the notes after them.", "structure": {"free_layer": {"layer_group_in_its_standard_setting": "p11a", "cell": {"a": 4.563, "b": 11.043, "gamma": 95.92}, "columns": ["element", "x", "y", "height_Å"], "atoms": [["Zn", 0.0074, 0.0001, -1.185], ["Zn", 0.0074, 0.5001, 1.185], ["C", 0.5417, 0.0268, -2.77], ["C", 0.7222, 0.7406, -1.605], ["C", 0.7488, 0.6249, -1.109], ["C", 0.9999, 0.2553, -0.103], ["C", 0.9999, 0.7553, 0.103], ["C", 0.7488, 0.1249, 1.109], ["C", 0.7222, 0.2406, 1.605], ["C", 0.5417, 0.5268, 2.77], ["O", 0.8153, 0.033, -2.939], ["O", 0.3007, 0.2423, -1.895], ["O", 0.4194, 0.9896, -1.692], ["O", 0.2237, 0.4217, -1.141], ["O", 0.2237, 0.9216, 1.141], ["O", 0.4194, 0.4896, 1.692], ["O", 0.3007, 0.7423, 1.895], ["O", 0.8153, 0.533, 2.939], ["N", 0.1865, 0.3091, -1.112], ["N", 0.8832, 0.8229, -0.826], ["N", 0.9263, 0.6352, -0.019], ["N", 0.9263, 0.1352, 0.019], ["N", 0.8832, 0.3229, 0.826], ["N", 0.1865, 0.8091, 1.112], ["H", 0.405, 0.0542, -3.598], ["H", 0.6003, 0.768, -2.457], ["H", 0.649, 0.5378, -1.454], ["H", 0.649, 0.0378, 1.454], ["H", 0.6003, 0.268, 2.457], ["H", 0.405, 0.5542, 3.598]], "relaxed_in": "r²SCAN+rVV10"}, "bulk_crystal": {"cell": {"a": 13.982, "b": 4.546, "c": 10.662}, "sites": [["Zn", "4a", 0.1478, 0.215, 0], ["C", "4a", 0.0346, 0.7436, 0.0199], ["C", "4a", 0.1324, 0.9736, 0.7387], ["C", "4a", 0.1813, 0.9691, 0.6253], ["C", "4a", 0.2366, 0.207, 0.2591], ["O", "4a", 0.0209, 0.0171, 0.0191], ["O", "4a", 0.0876, 0.4084, 0.2557], ["O", "4a", 0.1158, 0.6333, 0.9991], ["O", "4a", 0.1766, 0.4648, 0.4224], ["N", "4a", 0.1623, 0.3701, 0.3151], ["N", "4a", 0.1853, 0.1258, 0.823], ["N", "4a", 0.2354, 0.1171, 0.1395], ["H", "4a", 0.0267, 0.4008, 0.5383], ["H", "4a", 0.064, 0.8789, 0.7621], ["H", "4a", 0.1606, 0.8716, 0.5374]], "relaxed_in": "r²SCAN+rVV10", "starting_structure": "a measured one from the Crystallography Open Database"}}, "values": {"exfoliation_energy_meV_per_Å2": 14.2, "exfoliation_energy_meV_per_atom": 23, "layer_band_gap_eV": 2.75, "layer_gap_is_direct": null, "layer_least_direct_gap_eV": 2.8, "layer_least_direct_gap_at": "k = (0.5, 0)", "layer_band_gap_hse06_eV": 3.51, "layer_ionisation_energy_eV": 6.72, "layer_electron_affinity_eV": 3.97, "layer_magnetic_order": "none", "layer_thickness_between_outermost_nuclei_Å": 7.2, "layer_strain_when_freed_percent": {"least": -3.7, "greatest": 7.3}, "layer_spacing_in_the_crystal_Å": 6.99, "shortest_contact_between_layers_Å": 2.45}, "ground_state": {"method": "r²SCAN+rVV10", "program": "dft", "energy_above_hull_meV_per_atom": 388, "magnetic_order": "none"}, "notes_on_the_results": {"notes": ["The layer changes its shape when it's freed, with atoms moving by up to 0.6 Å.", "The layer's gap comes out indirect, with its valence top at a point near k = (0.48, −0.53) and its conduction bottom at Γ, but by under 0.1 eV, too little for the method to settle.", "In HSE06, by the DFT code, at the same positions and without spin–orbit coupling, the layer's gap is 3.51 eV, direct or nearly so. The crystal's gap in HSE06 is 3.35 eV."]}, "run_times": {"this_property": ["r²SCAN+rVV10 single point, 9 runs: from 13 s (30 atoms, 10 k-points, cell with vacuum) to 25 s (60 atoms, 30 k-points) on 16 vCPUs (AMD EPYC), summing to 2.8 min.", "r²SCAN+rVV10 relaxation in a fixed cell, 11 runs: from 20 s (30 atoms, 15 k-points, cell with vacuum, 6 steps) to 52 s (60 atoms, 30 k-points, 9 steps) on 16 vCPUs (AMD EPYC), summing to 5.2 min.", "r²SCAN+rVV10 single point with band energies, 2 runs (30 atoms, 10 k-points, cell with vacuum): 37 s (bands at 45 k-points) and 40 s (bands at 62 k-points) on 16 vCPUs (AMD EPYC).", "HSE06 single point with band energies, 2 runs: 33 s (30 atoms, 6 k-points, bands at 2 k-points, cell with vacuum) and 50 s (60 atoms, 20 k-points, bands at 1 k-point) on 32 vCPUs (AMD EPYC).", "Together these used 3.2 vCPU-hours."]}}